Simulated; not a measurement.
{"formula": "Hg2Co2O2(SO4)2·H2O", "space_group": "Pbcm", "property": "effective masses", "method": {"name": "r²SCAN+U without spin–orbit coupling or phonons, as the bare bands' conductivity masses, averaged over each edge's carriers at 300 K", "program": "The DFT code and BoltzTraP2 26.3.1"}, "notes": ["A carrier's mass is the harmonic mean over directions.", "The distance to the next band is the least at one k-point, among the states within 0.1 eV of the edge.", "The moments are held in their order, which a real crystal may have lost at 300 K. Another order, even of nearly the same energy, can halve or double a heavy mass.", "Values are capped at 50 mₑ. A heavier mass is only rough, and the interpolation's noise can make it far too light.", "These masses can depend strongly on the U, and with the same U two codes differed by a quarter in one of our tests. Real carriers in such a crystal may hop as small polarons, which are left out.", "The remaining notes are on the crystal's structure and ground state.", "In our tests on oxides, the gap in r²SCAN with a U missed measured ones by 0.5 eV on average, and was about as often too wide as too narrow.", "r²SCAN+U can choose the wrong magnetic order, or give one to a crystal that really has none."], "caution": "Some of these results are doubtful; see the notes after them.", "structure": {"cell": {"a": 6.106, "b": 11.285, "c": 13.042}, "sites": [["Hg", "4d", 0.0267, 0.1726, 0.25], ["Hg", "4d", 0.2959, 0.9221, 0.25], ["Co", "8e", 0.4775, 0.6694, 0.1257], ["H", "8e", 0.1922, 0.6914, 0.5296], ["S", "8e", 0.2325, 0.0884, 0.578], ["O", "4c", 0.7046, 0.25, 0], ["O", "4d", 0.2827, 0.7378, 0.25], ["O", "4d", 0.3357, 0.1034, 0.25], ["O", "8e", 0.0077, 0.13, 0.5964], ["O", "8e", 0.253, 0.5336, 0.1192], ["O", "8e", 0.2871, 0.0914, 0.0323], ["O", "8e", 0.3871, 0.1649, 0.6364]], "relaxed_in": "r²SCAN+U (U = 2.3 eV on Co)", "starting_structure": "a measured one from the Crystallography Open Database"}, "values": {"electron_mass_mₑ": 0.6, "electron_masses_by_direction_mₑ": {"along b": 0.49, "along a": 0.5, "along c": 0.98}, "electron_density_of_states_mass_mₑ": 0.61, "effective_density_of_conduction_states_at_300_K_per_cm3": 1.2e+19, "distance_to_the_next_conduction_band_of_its_spin_eV": 0.21, "hole_mass_mₑ": 45, "hole_masses_by_direction_mₑ": {"along b": 30, "along c": 37, "along a": "over 50"}, "hole_density_of_states_mass_mₑ": 17, "effective_density_of_valence_states_at_300_K_per_cm3": 1.7e+21, "distance_to_the_next_valence_band_of_its_spin_eV": 0.0}, "ground_state": {"method": "r²SCAN+U", "program": "dft", "energy_above_hull_meV_per_atom": 0, "magnetic_order": "antiferromagnetic"}, "notes_on_the_results": {"notes": ["Holes: 29.9 mₑ along b, 36.7 along c and 160 along a, with a harmonic mean of 44.8. Their density-of-states mass, with all bands and valleys, is 16.7 mₑ. At the edge's own wavevector, the next band of its spin lies 0.01 eV lower. Among the states within 0.1 eV of the edge, that vertical distance falls to zero.", "The magnetic cell is twice as large as the crystal's primitive cell. That folds the bands, so the next band can be the same one, brought from another wavevector.", "The interpolation failed our checks on a uniform k-mesh of 36 points, so these masses are from one of 96, with any finer points near the band edges."], "on_the_method": {"known_error": "We have no test on magnets or on bands as narrow as its holes', whose masses depend strongly on the functional and the U, and whose real carriers often hop as small polarons."}}, "run_times": {"this_property": ["r²SCAN+U single point with band energies, 33 runs (152 atoms, 36 k-points, spin-polarised): from 2.9 min (bands at 1 k-point) to 27 min (bands at 80 k-points) on 16 vCPUs, summing to 9.3 h.", "BoltzTraP2, band interpolation and Boltzmann transport, 2 runs (152 atoms, 52 bands): 10 s (245 irreducible k-points) and 20 s (682 irreducible k-points) on 4 vCPUs (AMD EPYC).", "Together these used 149 vCPU-hours."]}}